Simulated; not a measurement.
{"formula": "La6RhIr2N", "space_group": "R3", "property": "Bader charges", "method": {"name": "r²SCAN, with Bader's analysis of the density", "program": "our DFT code", "known_error": "In our tests on over 100 crystals, our DFT code's and VASP's mean charges of an element differed by 0.01 e in the median, and by about 0.3 e at most, in perchlorates, where our DFT code's match a calculation with all the electrons."}, "notes": ["Sites are numbered by element in the order of the structure's list, and are given only where an element's atoms differ by 0.05 e or more.", "A Bader charge is not an oxidation state: in a salt it's usually smaller, and in an alloy it also counts how the atoms share the space.", "Our own script averages the atoms' charges, and gives any maximum of the density on a bond between two like atoms of a non-metal or metalloid to those atoms.", "Electrons between the atoms, as in an electride, count as an atom's unless the density has a maximum there.", "The values leave out spin–orbit coupling."], "values": {"mean_charges_e": {"La": 1.28, "Rh": -1.66, "Ir": -2.11, "N": -1.82}, "charges_of_unlike_sites_e": {"La1": 1.32, "La2": 1.25, "Ir1": -2.07, "Ir2": -2.14}, "mean_basin_volumes_Å3": {"La": 26.4, "Rh": 31.4, "Ir": 36.3, "N": 17.3}}, "structure": {"cell": {"a": 7.054, "c": 19.491}, "sites": [["La", "9b", 0.0108, 0.7061, 0], ["La", "9b", 0.0348, 0.3473, 0.5055], ["Rh", "3a", 0, 0, 0.4129], ["Ir", "3a", 0, 0, 0.1026], ["Ir", "3a", 0, 0, 0.5917], ["N", "3a", 0, 0, 0.9091]], "relaxed_in": "r²SCAN", "starting_structure": "a calculated one from the Alexandria database"}, "ground_state": {"method": "r²SCAN", "program": "our DFT code", "energy_above_hull_meV_per_atom": 98, "magnetic_order": "none"}, "run_times": {"this_property": ["Our DFT code, r²SCAN single point with Bader charges (10 atoms, 7×7×7 k-mesh): 11 s on 16 vCPUs (AMD EPYC)."]}}